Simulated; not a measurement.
{"formula": "EuBr3·6H2O", "space_group": "P2/c", "property": "electric field gradients and quadrupole couplings", "method": {"name": "r²SCAN+rVV10", "program": "dft", "known_error": "In our tests on 74 crystals, none a known magnet or with a U, 83 quadrupole couplings lay typically 10% from the measured ones, but small ones can be far off, and in four salts with nearly degenerate d orbitals Fe's Mössbauer splittings were mostly 1.6 to 3 times too large."}, "notes": ["The gradients are for atoms at rest. Vzz is the tensor's principal value of largest size. A coupling is the size of eQVzz/h, for the isotope's tabulated quadrupole moment Q (Stone, IAEA, INDC(NDS)-0833, 2021). A site's number counts its element's sites in the structure's order.", "Spin–orbit coupling is left out, which can move the gradients at and beside Eu. In our tests it moved some heavy elements' by next to nothing, and Bi's in Bi₂Se₃ by over half.", "The gradients are those of the magnetic state, whose order, uneven filling of the orbitals or slight distortion can give a site a gradient or an asymmetry that the structure's symmetry forbids. Where it makes a site's atoms differ, the largest is given. An NQR line leaves out the hyperfine field of that order, which would split it.", "Our tests had no ²H. Where water or a CH₃, NH₃ or NH₄ group turns, a measured coupling is an average, and can be far smaller.", "The remaining notes are on the crystal's structure and ground state.", "r²SCAN puts Eu's filled 4f levels too high, which narrows the gap of a compound of divalent Eu or closes it, and its volume can be 5% too small. It also binds trivalent Eu too weakly, by about 0.6 eV for each Eu atom beyond its usual error, in our test against measurement.", "Beside the open 4f shell of trivalent Ce, Eu or Yb, the gap in r²SCAN+rVV10 usually opens at the 4f levels, and was 4 to 8 times too narrow in our tests on five oxides.", "r²SCAN+rVV10 can choose the wrong magnetic order, or give one to a crystal that really has none."], "caution": "The crystal's structure or ground state is in some doubt; see the notes after the results.", "values": {"sites": {"Eu": {"Vzz_1e21_V_per_m2": null}, "O1": {"Vzz_1e21_V_per_m2": -14.1, "asymmetry": 0.71, "isotope": "17O", "quadrupole_coupling_size_MHz": 8.73, "highest_NQR_line_MHz": 2.42}, "O2": {"Vzz_1e21_V_per_m2": -14.5, "asymmetry": 0.72, "isotope": "17O", "quadrupole_coupling_size_MHz": 8.96, "highest_NQR_line_MHz": 2.48}, "O3": {"Vzz_1e21_V_per_m2": -14.3, "asymmetry": 0.73, "isotope": "17O", "quadrupole_coupling_size_MHz": 8.83, "highest_NQR_line_MHz": 2.44}, "H1": {"Vzz_1e21_V_per_m2": 3.58, "asymmetry": 0.13, "isotope": "2H", "quadrupole_coupling_size_MHz": 0.247, "highest_NQR_line_MHz": 0.194}, "H2": {"Vzz_1e21_V_per_m2": 3.67, "asymmetry": 0.13, "isotope": "2H", "quadrupole_coupling_size_MHz": 0.254, "highest_NQR_line_MHz": 0.199}, "H3": {"Vzz_1e21_V_per_m2": 3.6, "asymmetry": 0.14, "isotope": "2H", "quadrupole_coupling_size_MHz": 0.249, "highest_NQR_line_MHz": 0.195}, "H4": {"Vzz_1e21_V_per_m2": 3.85, "asymmetry": 0.12, "isotope": "2H", "quadrupole_coupling_size_MHz": 0.266, "highest_NQR_line_MHz": 0.208}, "H5": {"Vzz_1e21_V_per_m2": 3.73, "asymmetry": 0.13, "isotope": "2H", "quadrupole_coupling_size_MHz": 0.258, "highest_NQR_line_MHz": 0.202}, "H6": {"Vzz_1e21_V_per_m2": 3.76, "asymmetry": 0.12, "isotope": "2H", "quadrupole_coupling_size_MHz": 0.26, "highest_NQR_line_MHz": 0.203}, "Br1": {"Vzz_1e21_V_per_m2": -1.08, "asymmetry": 0.72, "Vzz_axis": "along b", "isotope": "79Br", "quadrupole_coupling_size_MHz": 8.09, "highest_NQR_line_MHz": 4.38}, "Br2": {"Vzz_1e21_V_per_m2": 7.98, "asymmetry": 0.05, "Vzz_axis": "at 77° to the line to its nearest atom, an H", "isotope": "79Br", "quadrupole_coupling_size_MHz": 59.5, "highest_NQR_line_MHz": 29.8}}}, "structure": {"cell": {"a": 8.026, "b": 6.736, "c": 12.452, "beta": 127.16}, "sites": [["Eu", "2e", 0, 0.169, 0.25], ["O", "4g", 0.0524, 0.4251, 0.1404], ["O", "4g", 0.2739, 0.0715, 0.2306], ["O", "4g", 0.3285, 0.3148, 0.434], ["H", "4g", 0.0322, 0.4536, 0.8908], ["H", "4g", 0.1935, 0.4707, 0.1778], ["H", "4g", 0.2532, 0.1018, 0.1463], ["H", "4g", 0.3319, 0.0622, 0.7535], ["H", "4g", 0.3667, 0.3408, 0.5235], ["H", "4g", 0.4563, 0.2642, 0.4509], ["Br", "2f", 0.5, 0.6355, 0.25], ["Br", "4g", 0.2002, 0.1595, 0.9469]], "relaxed_in": "r²SCAN+rVV10", "starting_structure": "a measured one from the Crystallography Open Database"}, "ground_state": {"method": "r²SCAN+rVV10", "program": "dft", "energy_above_hull_meV_per_atom": 0, "magnetic_order": "ferromagnetic", "kind_of_order_is_decided_in_this_method": false}, "notes_on_the_results": {"notes": ["In 10²¹ V/m², Vzz comes out as −11.6 (asymmetry 0.57) at Eu. That isn't given as a value, since the f shell isn't half full, and this calculation can't be relied on for which of its orbitals are filled.", "By Löwdin's projections, Br1's p orbital along the axis of Vzz holds 1.88 electrons, and the two across it 1.86 each on average; Br2's p orbital along the axis of Vzz holds 1.78 electrons, and the two across it 1.86 each on average. These counts move charge from anions to cations, so they compare only between sites with like neighbours, and to about 0.03 electron. In our tests an imbalance of under 0.2 electron followed the gradient poorly.", "The remaining notes are on the crystal's structure and ground state.", "Its Eu has a moment of about 6 μB, which marks it as trivalent, or nearly so. The real trivalent ion has no moment in its ground state, since its orbital moment, which is left out here, cancels its spin. r²SCAN+rVV10 also puts its one empty majority-spin 4f level at or just above the Fermi level, which closes any real gap or makes it far too narrow.", "The magnetic order is undecided, since the lowest states are too close to rank with confidence."]}, "run_times": {"this_property": ["r²SCAN+rVV10 single point with electric field gradients (44 atoms, 72 k-points, spin-polarised): 1.7 min on 16 vCPUs (Intel Xeon).", "r²SCAN+rVV10 single point (44 atoms, 72 k-points, spin-polarised): 2.6 min on 16 vCPUs (Intel Xeon).", "Together these used 68 vCPU-minutes."]}}